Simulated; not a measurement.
{"formula": "Mn3Pt4Zn", "space_group": "Pmmm", "property": "magnetocrystalline anisotropy and orbital moments", "method": {"name": "r²SCAN with spin–orbit coupling, in the projected form, by second variation, summed by tetrahedra", "program": "dft", "known_error": "On 20 ferromagnetic metals in our tests, given their measured structures and orders, it had the measured easy direction for 16 and the anisotropy constant within a factor of two for 10, but another order can reverse its sign. r²SCAN has no unique form for spins that can tilt. On 60 random magnets with small cells, in the DFT code but with smearing, older PAW data and coarser k-meshes, the spin–orbit part in its multicollinear form, which we trust less, differed from the projected form's by a median of 21%, and had the other sign for 6. In the projected form, second variation came within 10% of self-consistent runs for 56 of the 58 of those that had both."}, "notes": ["The anisotropy field is 2K/M, the magnetic hardness is √(K/μ₀M²), and the bound on the energy product is for a coercivity as large as that field.", "With so heavy an element, second variation can be a third off a self-consistent result.", "The anisotropy is for 0 K, and includes the dipolar energy. We haven't tested the orbital moments against measurements.", "The remaining notes are on the crystal's structure and ground state.", "r²SCAN can give a metal moments that are too large, or that the real one lacks, and can choose the wrong order.", "r²SCAN's large moments on Mn made several metals' volumes over 5% too large in our tests."], "structure": {"cell": {"a": 3.614, "b": 4.029, "c": 8.029}, "sites": [["Mn", "1a", 0, 0, 0], ["Mn", "2r", 0, 0.5, 0.2493], ["Pt", "1f", 0.5, 0.5, 0], ["Pt", "1h", 0.5, 0.5, 0.5], ["Pt", "2s", 0.5, 0, 0.2495], ["Zn", "1c", 0, 0, 0.5]], "relaxed_in": "r²SCAN", "starting_structure": "a calculated one from the Alexandria database"}, "values": {"anisotropy_constant_MJ_per_m3": 1.28, "anisotropy_energy_meV_per_magnetic_atom": 0.31, "easy_axis": "a", "hard_axis": "c", "direction_is_clear_of_the_k_point_error": true, "anisotropy_field_T": 6.7, "magnetic_hardness_parameter": 2.66, "bound_on_the_energy_product_kJ_per_m3": 45, "spin_magnetisation_T": 0.48, "orbital_moments_μB": {"spins along a": {"Mn1": 0.03, "Mn2": 0.025, "Pt1": 0.016, "Pt2": 0.034, "Pt3": 0.022}, "spins along b": {"Mn1": 0.027, "Mn2": 0.017, "Pt1": 0.01, "Pt2": 0.027, "Pt3": 0.033}}}, "ground_state": {"method": "r²SCAN", "program": "dft", "energy_above_hull_meV_per_atom": 12, "magnetic_order": "ferrimagnetic"}, "notes_on_the_results": {"notes": ["In the calculated order, spins are opposed in all of the Mn1–Mn2 pairs at 2.84 Å and in none of the Mn1–Mn1 pairs at 3.61 Å. An element's sites are numbered as they come in the structure. The real crystal's pattern can be another.", "Spin–orbit coupling is added to the collinear state by second variation. In r²SCAN the spin moments within atomic spheres are Mn1 −3.99, Mn2 4.08, Pt1 0.07, Pt2 0.21, Pt3 0.13 μB.", "The easiest direction is a. Spins along b cost 0.312 meV per magnetic atom more, and along c, the hardest, 0.398. The barrier between the first two is K = 1.28 MJ/m³, to within about 0.09 from the k-points and how they are summed.", "In meV per magnetic atom, the energy along b less that along a is made of +0.222 from spin–orbit coupling in second variation with smearing, +0.014 from removing the smearing and +0.076 from the dipolar fields between the atoms (without a sample's shape). Half the change in each element's spin–orbit energy is Mn −0.412, Pt +0.670, Zn +0.009. That splits what two elements cause together equally between them, and would add up to the first part if second order were exact.", "Orbital moments are means over a site's atoms, projected on orthogonalised (Löwdin) atomic orbitals, in second variation, and positive where parallel to the atom's spin.", "The dipolar part is summed over the spin density of the run without spin–orbit coupling. It leaves out each atom's field on itself, taking an atom to be all the points that lie nearest to it. With touching spheres as the atoms, it would be +0.075 meV per magnetic atom, in place of +0.076.", "In its projected form, r²SCAN sees the spin density only along the direction that is being tested, so a tilt of the spins away from that direction has no exchange field.", "The finest k-mesh has 12,150 points. The directions' energies are summed on it by tetrahedra, which have no smearing but converge more slowly with the k-mesh. The density, the spin and orbital moments and the elements' shares have a Gaussian smearing of 0.1 eV. The PAW data and the cutoff, of 627 eV, are the defaults of the DFT code."]}, "run_times": {"this_property": ["r²SCAN single point (8 atoms, 450 k-points, spin-polarised): 36 s on 8 vCPUs (Intel Xeon).", "NumPy and SciPy, dipolar sum over the spin density: 4 s on 8 vCPUs (Intel Xeon).", "r²SCAN single point with force-theorem magnetic anisotropy, continued from the converged state, 2 runs (8 atoms, 450 k-points, spin-polarised): 6.3 min (3,600-point k-mesh for the non-self-consistent bands) and 13 min (12,150-point k-mesh for the non-self-consistent bands) on 8 vCPUs (Intel Xeon).", "Together these used 2.7 vCPU-hours."]}}